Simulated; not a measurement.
{"formula": "NbOF3", "space_group": "Cmcm", "property": "point defect", "of": {"defect": "W on Nb's site"}, "method": {"name": "r²SCAN+rVV10 supercell at one k-point, searched from several starting structures in PBEsol, relaxed in VASP, given its energies by single points in our DFT code, corrected for its size, and set against HSE06's band edges", "program": "VASP 6.6.1 for the supercells' structures, with our DFT code for their energies, our DFT code for the band edges and the permittivity, and pydefect 0.10.1 for the correction", "known_error": "Twenty donors' levels were 0.15 eV from measured ones on average, but the seven deeper than 0.1 eV were 0.4 off and the worst 1.4; formation energies were 0.5 eV off for Schottky and Frenkel pairs, nearly all in halides, and a like calculation of neutral oxygen vacancies was 0.8 eV off. All those tests but the oxygen vacancies' had VASP's energies for the supercells, and not our DFT code's. The cells weren't relaxed again in our DFT code, which would usually change the energies only slightly."}, "notes": ["Charges from +1 to −1 were calculated, in a supercell of 80 atoms whose images lie 11.1 Å apart. There, at one mean-value k-point, away from Γ, VASP relaxed ten defect structures with PBEsol, and then, with r²SCAN+rVV10, the best at each charge that the defect held. A relaxation stops, often at its first step in the second functional, once it is predicted to gain under 4 meV more in the first or 8 meV in the second, and that gain is counted. One that runs out of steps may have up to 50 meV left. The size correction (after Kumagai and Oba) uses a static permittivity of 5 to 161 by axis.", "Only the nearest neighbours are listed, so longer bonds may be left out. In such a compound of Nb, HSE06's gap may be too wide as well as too narrow, and the levels' depths err with it. The edges' error also passes into the formation energies of charged states, and of those with a shallow or localised carrier.", "Spin–orbit coupling is left out, though it is strong in the 5d shell of W, so any level or spin that involves that shell is less sure.", "The remaining notes are on the crystal's structure and ground state.", "In a wide-gap oxide of Ti, V, Nb, Ta, Mo or W, the gap in r²SCAN+rVV10 is typically 0 to 15% below the measured edge of absorption, by our tests."], "caution": "Some of these results are doubtful; see the notes after them.", "structure": {"cell": {"a": 8.184, "b": 5.575, "c": 5.615}, "sites": [["Nb", "4c", 0, 0.2236, 0.25], ["O", "4a", 0, 0, 0], ["F", "4b", 0, 0.5, 0], ["F", "8g", 0.224, 0.2902, 0.25]], "relaxed_in": "r²SCAN+rVV10", "starting_structure": "a calculated one from the Open Quantum Materials Database"}, "values": {"host_band_gap_eV": 4.04, "stable_charges": [1, 0], "further_charges_may_be_stable": true, "transition_levels": [{"charges": "+1/0", "above_valence_band_eV": null, "below_conduction_band_eV": null}], "formation_energy_with_fermi_level_at_valence_band_top_eV": {"+1": -3.98, "0": null}, "formation_energy_with_fermi_level_in_mid_gap_eV": -1.96, "growth_for_these_energies": {"favours_the_defect": "most", "chemical_potentials_from_elements_at_0_K_eV": {"W": -0.27, "Nb": -3.16}, "in_equilibrium_with": ["solid NbF₅ from the Materials Project", "solid WO₂ from the Materials Project", "solid W₅O₁₂F₃ (structure by analogy)"]}, "unpaired_electrons": {"+1": 0, "0": 1}}, "ground_state": {"method": "r²SCAN+rVV10", "program": "our DFT code", "energy_above_hull_meV_per_atom": 0, "magnetic_order": "none"}, "notes_on_the_results": {"notes": ["Aligned by the mean electrostatic potential, HSE06's valence-band top lies 0.71 eV below r²SCAN+rVV10's, and its conduction-band bottom 0.36 eV above r²SCAN+rVV10's, whose gap is 2.98 eV with the supercell's settings. Unless it is said below, a deep level stays put while those edges move, so its depth changes by that edge's shift.", "The formation energies and levels are from single points in our DFT code with r²SCAN+rVV10, at the same k-point, on the structures that VASP relaxed: the perfect cell's and the defect's at charges of +1, 0 and −1, and also as the trapped electron distorts it. The elements' energies are our DFT code's too, as the chemical potentials are. The structures, the spins, the orbitals that decide which states count and the relaxation that follows a capture are VASP's. So are r²SCAN's own gap and band edges above.", "It isn't known whether the defect can turn negative.", "At a charge of +1, it has 2 O at 1.78 Å and 4 F at 1.84 to 2.01 Å, where Nb had 4 F at 1.87 to 2.08 Å and 2 O at 1.88 Å. At a charge of 0 the defect has the localised electron. 36% of its orbital is on one W, with 43% in all on three Nb, up to 5.6 Å away. The W's 2 bonds to O, of 1.78 Å, lengthen by 0.04 Å, and its 4 bonds to F, of 1.84 to 2.01 Å, lengthen by 0.01 Å.", "The following capture's numbers are only for information, and aren't settled, since the energy of one of its two charges isn't. At a charge of 0 the defect can capture a hole from the valence-band top, which frees 3.51 eV. The atoms then move, by 1.4 amu^½ Å in mass-weighted distance, and give 0.75 eV to phonons, so the emission peaks at 2.76 eV. Of that relaxation, 0.49 eV is the correction for the cell's size, mostly for the ions' polarisation beyond it. The motion and its forces are only those within the cell. By the forces that set off that motion, the phonons' mean energy is 87 meV, and so the Huang–Rhys factor is 8.6. That makes the band 0.60 eV wide at half its height in the cold, and 0.62 eV at 300 K. The two states' parabolas cross 2.5 eV up, which is the classical barrier to capture without light. Any error in HSE06's gap passes into these energies.", "Where W has a partly filled d or f shell, its levels are less sure, since r²SCAN misplaces such a shell. At a charge of −1 the extra electrons spread widely from each of the search's usual starting structures that settled in PBEsol, whose conduction band lies too low. So four distorted starting structures were relaxed again at a k-point where that band lies 0.74 eV higher. None gave a settled structure with those electrons localised in the gap. A DX centre isn't ruled out.", "At a charge of 0 the electron is loosely trapped. In our tests such ones came out up to 1.1 eV deeper than in HSE06, so that charge's energy and levels aren't settled.", "These numbers aren't settled, and are only for information. With the Fermi level at the valence-band top, the formation energy came out at −0.47 eV at a charge of 0. A localised carrier's energy is from an orbital of the distorted cell without it, and moves with its band edge from r²SCAN to HSE06. Counted from the valence-band top, the runs put the level (+1/0) at 3.51 eV.", "F₂ and O₂ are taken as no richer than at 1000 K and 1 bar, and all else is at 0 K. With the Fermi level less than 3.98 eV above the valence-band top its energy is below zero, so it would form until it had pushed the Fermi level back."]}, "run_times": {"this_property": ["Our DFT code, r²SCAN single point, 2 runs (10 atoms): 5 s (72 k-points) and 8 s (300 k-points) on 4 vCPUs (AMD EPYC).", "Our DFT code, r²SCAN single point with band energies, 2 runs (10 atoms, 72 k-points): 7 s (bands at 4 k-points) and 9 s (bands at 92 k-points) on 4 vCPUs (AMD EPYC).", "Our DFT code, HSE06 single point (10 atoms, 48 k-points): 16 s on 16 vCPUs (AMD EPYC).", "Our DFT code, r²SCAN single point with band energies (10 atoms, 180 k-points, bands at 4 k-points): 6 s on 4 vCPUs (AMD EPYC).", "Our DFT code, r²SCAN DFPT Γ-point phonons, permittivity and Born charges with their ground state (10 atoms, 72 k-points, further k-points of its own for the field's response): 31 s on 16 vCPUs (AMD EPYC).", "pydefect, finite-size charge corrections, 16 runs: 2 to 4 s each on 4 vCPUs, summing to 38 s.", "Our DFT code, r²SCAN+rVV10 single point, 5 runs (80 atoms, 1 k-point): from 22 s (charged cell) to 72 s on 4 vCPUs (Intel Xeon), summing to 3.5 min.", "Our DFT code, r²SCAN+rVV10 single point with band energies, 2 runs (10 atoms, 180 k-points): 15 s (bands at 4 k-points) and 46 s (bands at 18 k-points) on 4 vCPUs (Intel Xeon).", "Its runs, timed or not, include those on the perfect crystal, and any on an element, but not those behind its hull of competing phases."]}}